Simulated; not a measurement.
{"formula": "Ba6La2Ga4O15", "space_group": "Cc", "property": "Bader charges", "method": {"name": "r²SCAN, with Bader's analysis of the density", "program": "our DFT code", "known_error": "In our tests on over 100 crystals, our DFT code's and VASP's mean charges of an element differed by 0.01 e in the median, and by about 0.3 e at most, in perchlorates, where our DFT code's match a calculation with all the electrons."}, "notes": ["Sites are numbered by element in the order of the structure's list, and are given only where an element's atoms differ by 0.05 e or more.", "A Bader charge is not an oxidation state: in a salt it's usually smaller, and in an alloy it also counts how the atoms share the space.", "Our own script averages the atoms' charges, and gives any maximum of the density on a bond between two like atoms of a non-metal or metalloid to those atoms.", "The remaining notes are on the crystal's structure and ground state.", "The gap in r²SCAN is typically 20 to 30% too narrow, by our tests."], "structure": {"cell": {"a": 11.912, "b": 20.416, "c": 7.102, "beta": 90.57}, "sites": [["Ba", "4a", 0, 0.0019, 0], ["Ba", "4a", 0.0045, 0.1746, 0.3364], ["Ba", "4a", 0.2202, 0.2626, 0.6666], ["Ba", "4a", 0.2378, 0.4137, 0.3343], ["Ba", "4a", 0.2584, 0.0876, 0.8239], ["Ba", "4a", 0.5002, 0.167, 0.5177], ["La", "4a", -0.0011, 0.4796, 0.6614], ["La", "4a", 0.2827, 0.2403, 0.1644], ["Ga", "4a", 0.0047, 0.1782, 0.8307], ["Ga", "4a", 0.0016, 0.3348, 0.4731], ["Ga", "4a", 0.2307, 0.4125, 0.8388], ["Ga", "4a", 0.2693, 0.0878, 0.3242], ["O", "4a", 0.0008, 0.417, 0.3324], ["O", "4a", 0.0227, 0.0992, 0.7146], ["O", "4a", 0.1201, 0.295, 0.3265], ["O", "4a", 0.1218, 0.3811, 0.6607], ["O", "4a", 0.1257, 0.1964, 0.9893], ["O", "4a", 0.135, 0.4667, 0.9712], ["O", "4a", 0.1476, 0.0446, 0.232], ["O", "4a", 0.2372, 0.1642, 0.4455], ["O", "4a", 0.2703, 0.3417, 0.9871], ["O", "4a", 0.3498, 0.4548, 0.7353], ["O", "4a", 0.3631, 0.0336, 0.4645], ["O", "4a", 0.3713, 0.3103, 0.4505], ["O", "4a", 0.374, 0.1209, 0.1488], ["O", "4a", 0.3815, 0.2061, 0.8423], ["O", "4a", 0.4946, 0.2485, 0.1639]], "relaxed_in": "r²SCAN", "starting_structure": "a calculated one from the Materials Project"}, "values": {"mean_charges_e": {"Ba": 1.56, "La": 2.13, "Ga": 1.84, "O": -1.4}, "charges_of_unlike_sites_e": {"Ga1": 1.81, "Ga2": 1.93, "Ga3": 1.82, "Ga4": 1.82}, "mean_basin_volumes_Å3": {"Ba": 23.4, "La": 17.5, "Ga": 8.6, "O": 14.8}}, "ground_state": {"method": "r²SCAN", "program": "our DFT code", "energy_above_hull_meV_per_atom": 0, "magnetic_order": "none"}, "run_times": {"this_property": ["Our DFT code, r²SCAN single point with Bader charges (54 atoms, 48 k-points): 69 s on 16 vCPUs (AMD EPYC)."]}}